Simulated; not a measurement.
{"formula": "SrRh2Ge2", "space_group": "I4/mmm", "property": "dilute substitutional solute", "of": {"solute": "Ba"}, "method": {"name": "r²SCAN supercell, relaxed in a fixed cell and corrected for its strain", "program": "dft", "known_error": "In pure non-magnetic metals, plain r²SCAN missed 22 measured heats of solution by 0.13 eV on average and up to 0.5, 32 changes of volume by 0.6 Å³ and up to 3.8, with transition metals' the worst, and 18 bindings with a vacancy by 0.07 eV and up to 0.2, and all three heats at saturation were 0.3 to 0.7 eV too high; no compound was checked."}, "notes": ["One atom of Ba took the place of one of Sr or Ge or Rh in a supercell of 50 atoms that repeats every 9.4 Å, and the atoms were relaxed in the fixed cell. Each of three unlike sites was calculated."], "values": {"replaces": "Sr", "heat_of_solution_from_its_element_eV": -1.64, "chemical_potential_of_the_replaced_atom_for_that_heat_from_its_element_eV": -2.02, "heat_of_solution_at_saturation_eV": 0.25, "change_of_volume_Å3_per_solute_atom": 7.0}, "structure": {"cell": {"a": 4.19, "c": 10.864}, "sites": [["Sr", "2a", 0, 0, 0], ["Rh", "4d", 0, 0.5, 0.25], ["Ge", "4e", 0, 0, 0.3664]], "relaxed_in": "r²SCAN", "starting_structure": "a calculated one from the Materials Project"}, "ground_state": {"method": "r²SCAN", "program": "dft", "energy_above_hull_meV_per_atom": 0, "magnetic_order": "none"}, "notes_on_the_results": {"notes": ["Its heat of solution on Sr is −1.64 eV, counted from bcc Ba (space group Im-3m), so dissolving it gives off heat. That is for the growth of the host that favours the solute most, with a chemical potential, counted from the element at 0 K, of −2.02 eV for Sr, in equilibrium with solid RhGe from the Materials Project. The heat would be 1.97 eV on Ge and 4.15 eV on Rh, in the growth that favours each. So those differences needn't be site preferences. The Ba prefers the site of Sr to that of Ge by 5.23 eV where the host is grown poorest in Sr, the site of Sr to that of Ge by 1.94 eV where it is poorest in Ge, and the site of Sr to that of Ge by 4.11 eV where it is poorest in Rh. At saturation the heat on Sr is 0.25 eV, with chemical potentials, counted from the elements at 0 K, of −0.49 eV for Ba and −0.62 eV for Sr, in equilibrium with solid BaRh₂Ge₂ from the Materials Project. The higher the heat at saturation, the less dissolves.", "With the Ba on Sr, relaxing moves the nearest atoms: 8 Ge by 0.03 Å outwards; 8 Rh by 0.03 Å outwards. The Ba stays on the site, and as nearest neighbours has 10 Ge at 3.33 to 3.99 Å and 8 Rh at 3.46 Å. By the cell's stress and the host's bulk modulus, each atom of Ba would swell the crystal by 7.0 Å³, or 37% of a mean atom's volume. For the fixed cell's strain, 0.01 eV has been taken off its energy there. This state has no moments, and no run started with one on the solute.", "On Ge the Ba would change the volume by +17.4 Å³, and has 4 Rh at 2.77 Å and 1 Ge at 3.03 Å. On Rh it would change the volume by +23.7 Å³, ends 0.78 Å off the site, and has 4 Ge at 2.76 to 3.06 Å, 3 Rh at 2.91 to 3.28 Å and 2 Sr at 3.06 to 3.26 Å.", "No site between the atoms was calculated. Each cell was relaxed again after the Ba had been pushed 0.3 Å off its place, so that no symmetry could hold it. That gained no more than 0.02 eV. A lower form may still have been missed. Zero-point motion and the entropy of vibrations are left out."]}, "run_times": {"this_property": ["Choice of a supercell: 2 s on 16 vCPUs (Intel Xeon).", "r²SCAN single point, 9 runs: from 27 s (5 atoms, 1,680 k-points) to 5.3 min (50 atoms, 168 k-points) on 16 vCPUs (AMD EPYC), summing to 18 min.", "r²SCAN relaxation in a fixed cell, 9 runs (50 atoms, 18 k-points): from 30 s (5 steps) to 2.0 min (13 steps) on 16 vCPUs (AMD EPYC), summing to 9.9 min.", "Together these used 7.3 vCPU-hours.", "Its runs, timed or not, include those on the perfect crystal, but not any shared ones behind its elements' energies and its competing phases."]}}